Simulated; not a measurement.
{"formula": "C17H11Cl2CuN3", "space_group": "P-1", "property": "band gap", "method": {"name": "HSE06, without phonons or spin–orbit coupling", "program": "dft", "known_error": "In our tests on 44 magnetic insulators of 3d metals, HSE06 missed the measured gap, mostly an edge of absorption, by 0.7 eV on average, and was usually too wide."}, "notes": ["Excitations within a partly filled d shell can absorb light far below this gap.", "The remaining notes are on the crystal's structure and ground state.", "r²SCAN binds monovalent Cu in halides too weakly against divalent Cu and the metal, by 0.3 to 0.5 eV for each Cu atom in our tests against measurement. So it makes the real CuCl, CuBr and CuI unstable, and halides with less Cu too stable.", "r²SCAN+rVV10 can choose the wrong magnetic order, or give one to a crystal that really has none."], "caution": "The crystal's structure or ground state is in some doubt; see the notes after the results.", "values": {"band_gap_eV": 3.01, "gap_type": "direct", "valence_top_at": "Γ", "conduction_bottom_at": "Γ", "least_direct_gap_eV": 3.01, "sizes_of_the_largest_moments_within_atomic_spheres_μB": {"Cu": 0.72}}, "structure": {"cell": {"a": 7.245, "b": 8.773, "c": 11.977, "alpha": 103.78, "beta": 98.34, "gamma": 101.28}, "sites": [["Cu", "2i", 0.0054, 0.2349, 0.2164], ["C", "2i", 0.0176, 0.9523, 0.2859], ["C", "2i", 0.0244, 0.2107, 0.7139], ["C", "2i", 0.0691, 0.7487, 0.3846], ["C", "2i", 0.1466, 0.0747, 0.3792], ["C", "2i", 0.1581, 0.3189, 0.8119], ["C", "2i", 0.1802, 0.098, 0.8962], ["C", "2i", 0.1952, 0.8655, 0.4745], ["C", "2i", 0.2035, 0.7645, 0.0208], ["C", "2i", 0.2348, 0.2636, 0.9027], ["C", "2i", 0.239, 0.0154, 0.9833], ["C", "2i", 0.238, 0.0321, 0.4748], ["C", "2i", 0.2816, 0.3461, 0.4585], ["C", "2i", 0.3271, 0.8316, 0.1294], ["C", "2i", 0.3605, 0.1599, 0.5656], ["C", "2i", 0.3622, 0.0908, 0.0911], ["C", "2i", 0.3793, 0.3164, 0.5582], ["C", "2i", 0.4072, 0.9969, 0.1647], ["N", "2i", 0.0599, 0.9964, 0.802], ["N", "2i", 0.1608, 0.8536, 0.9496], ["N", "2i", 0.1708, 0.2279, 0.3698], ["H", "2i", 0.0355, 0.6237, 0.3868], ["H", "2i", 0.134, 0.6366, -0.0099], ["H", "2i", 0.1986, 0.4454, 0.8136], ["H", "2i", 0.2611, 0.8315, 0.5494], ["H", "2i", 0.2919, 0.468, 0.4512], ["H", "2i", 0.3326, 0.3464, 0.9797], ["H", "2i", 0.3546, 0.7524, 0.1836], ["H", "2i", 0.4228, 0.2201, 0.1184], ["H", "2i", 0.4355, 0.1349, 0.6418], ["H", "2i", 0.4661, 0.4175, 0.6293], ["H", "2i", 0.5058, 0.0565, 0.248], ["Cl", "2i", 0.2008, 0.4517, 0.189], ["Cl", "2i", 0.2378, 0.6603, 0.6938]], "relaxed_in": "r²SCAN+rVV10", "starting_structure": "a measured one from the Crystallography Open Database"}, "ground_state": {"method": "r²SCAN+rVV10", "program": "dft", "energy_above_hull_meV_per_atom": 224, "band_gap_eV": 1.39, "magnetic_order": "antiferromagnetic", "kind_of_order_is_decided_in_this_method": false}, "notes_on_the_results": {"notes": ["The remaining notes are on the crystal's structure and ground state.", "The magnetic order is undecided, since the lowest states are too close to rank with confidence.", "The gap depends on the order: in r²SCAN+rVV10 and on the same k-points, another state, with a net moment of 1.0 μB per formula unit, has a gap that is 0.06 eV narrower."]}, "run_times": {"this_property": ["HSE06 single point with band energies (68 atoms, 12 k-points, bands at 7 k-points, spin-polarised): 2.7 min on 32 vCPUs (Intel Xeon)."]}}